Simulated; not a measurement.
{"material": "amorphous SiO₂/largely crystalline HfO₂ with an oxide layer of 50% Ca and 50% Sc", "family": "dipole layers between amorphous silica and largely crystalline hafnia", "design": {"dopant": "Sc", "codopant": "Ca", "share": 50}, "added_cations_1e14_per_cm2": {"Ca": 3.63, "Sc": 3.63}, "method": "Learned potentials made this structure. NEP89 quenched the two films, and PET-MAD relaxed them, and then, with every mass set to 25 u, melted the middle of the stack at 5000 K, held it at 3200 K for 4.5 ps, cooled it to 1400 K in 9 ps and then to 100 K, and relaxed it. r²SCAN at 500 eV (PAW, Γ point, dipole correction) then relaxed it for up to 12 steps, towards 0.12 eV/Å. Atoms tagged 0 stayed where the potentials put them, and those tagged 2 moved as one body. The undoped stacks' and crystalline oxides' values were calculated beforehand in the DFT code, with the same PAW files. A threshold shift is the vacuum step of a blank, which is the same stack with a layer of HfO₂, less this stack's.", "check_against_measurements": "This method missed its check: for six elements, differences between mean shifts were 0.32 V off, where 0.25 was allowed and predicting no change gives 0.44. That supports a large change's direction, and not its size. The other quantities are unchecked. No measured shift was compared for Ca. Measured with Sc alone, in other stacks: −0.05 V for a whole film of its oxide, with fixed charge taken out (Adachi et al., ECS Transactions 11(4), 157, 2007).", "limits": "There is no silicon channel, gate metal or fixed charge, and the layer was put at the interface by hand. The potentials have no explicit long-range electrostatics. PET-MAD's energies favour large dipoles more than r²SCAN's do, so it probably exaggerates differences between layers. The slab's free faces can set its gap. The melt's height is fixed by an assumed volume for each oxide, which the added thickness mostly repeats.", "note": "This is one small glass. Its step scatters from glass to glass by 0.6 to 1.2 V, depending on the layer, so only the mean of many is a prediction. A state's shares are as the DFT code divides it among the atoms, and another division would give other shares.", "zero_of_the_shifts": "The blank only adds HfO₂ to HfO₂, which should shift nothing, yet its vacuum step lies 0.26 ± 0.05 V from that of the stack with no layer, for an unknown cause. So the zero of these shifts is unsure by about that much, and those from the blank were mostly more negative than the measured ones.", "threshold_shift_of_all_cells_V": {"mean": -0.496, "standard_error": 0.076, "cells": 128, "mean_from_the_stack_with_no_layer": -0.231}, "r2SCAN": {"vacuum_step_hafnia_less_silica_eV": -1.169, "slab_gap_eV": 4.353, "highest_filled_state_shares": {"Si": 0.03, "O": 0.94, "Hf": 0.0, "Ca": 0.02, "Sc": 0.02}, "lowest_empty_state_shares": {"Si": 0.0, "O": 0.4, "Hf": 0.6, "Ca": 0.0, "Sc": 0.0}, "threshold_shift_V": -0.913, "largest_force_left_eV_per_angstrom": 0.103, "dopants": {"Ca": {"effective_coordination_number": 4.57, "oxygen_bond_angstrom": 2.321, "share_of_its_oxygens_on_Si": 0.67, "share_of_its_oxygens_on_Hf": 0.28}, "Sc": {"effective_coordination_number": 4.79, "oxygen_bond_angstrom": 2.058, "share_of_its_oxygens_on_Si": 0.61, "share_of_its_oxygens_on_Hf": 0.44}}, "Si_O_Si_bridges": 40, "oxygens_on_one_Si": 16, "O_O_bonds": 0}, "structure_from_the_learned_potentials": {"cell_angstrom": [10.5, 10.5, 29.0], "elements": "Si Si Si O O Si O Si O O O O O Si O Si O Si O O O Si O O Si O O O O O Si Si Si O Si Si O Si O O O O Si O Si O O O O O Si Si O O O Si Si O O O Si O O Si O O O O O O O O Hf O O O Hf O O O O O O O O O O O Hf Hf O O O O Hf O Hf Hf Hf Hf Hf O O O O Hf O Hf O Hf Hf O O O O Hf O O Hf O Hf Hf Hf O O Hf Hf O Hf Hf O O O O Hf O O O O O O O O O O O Ca O Ca O Sc Sc O Ca O O Ca O Sc O O Sc", "tags": "100000100111101010100010000011111100110000011010001111111110111101101000122212212212222111111221112121211212122211211122211221112212212111221221111111111111111111", "positions_angstrom": [[4.758, 6.012, 12.112], [4.351, 6.326, 9.035], [2.448, 8.462, 8.186], [2.838, 4.144, 6.346], [7.627, 9.33, 5.489], [5.653, 1.527, 7.936], [5.357, 0.565, 9.18], [7.677, 0.293, 6.183], [6.146, 0.677, 6.616], [10.099, 3.694, 13.512], [7.739, 8.72, 12.523], [4.071, 6.331, 10.643], [3.545, 10.274, 13.859], [7.079, 5.138, 6.289], [9.773, 10.132, 11.958], [1.261, 4.443, 6.596], [2.114, 3.798, 13.872], [0.442, 7.311, 6.537], [2.104, 1.371, 12.127], [1.574, 8.473, 6.803], [0.241, 3.421, 5.795], [9.214, 2.897, 6.111], [6.847, 3.647, 14.395], [8.537, 1.519, 5.452], [8.112, 7.9, 6.119], [5.745, 7.101, 8.877], [7.882, 7.853, 7.74], [10.353, 6.924, 7.988], [9.477, 4.531, 9.922], [0.926, 0.143, 10.1], [10.499, 7.751, 9.395], [9.875, 10.352, 10.368], [6.805, 7.864, 13.621], [10.257, 6.889, 10.75], [7.291, 6.694, 8.729], [4.309, 4.074, 7.025], [4.005, 10.292, 11.277], [8.567, 10.046, 13.043], [3.362, 9.729, 8.534], [4.557, 2.524, 7.337], [8.149, 4.062, 5.727], [8.451, 0.153, 7.601], [8.473, 1.536, 8.469], [9.516, 9.024, 9.538], [3.907, 0.193, 9.716], [7.405, 5.312, 7.88], [1.517, 8.23, 9.483], [3.285, 7.091, 8.101], [7.002, 2.208, 8.539], [9.685, 7.836, 5.684], [3.577, 0.745, 12.593], [9.048, 5.766, 10.865], [7.829, 6.562, 10.195], [5.396, 4.521, 12.137], [0.819, 6.063, 13.678], [3.293, 1.722, 17.739], [1.7, 1.479, 10.564], [8.906, 1.092, 9.964], [0.695, 2.576, 10.031], [4.376, 4.826, 8.459], [0.91, 4.556, 13.026], [5.732, 7.218, 12.598], [1.16, 4.642, 11.324], [0.559, 4.144, 9.83], [0.984, 4.418, 8.216], [3.042, 1.566, 9.673], [4.54, 2.015, 12.903], [9.368, 2.627, 7.709], [9.232, 9.497, 14.419], [7.318, 6.586, 5.554], [1.026, 5.926, 5.958], [5.529, 4.662, 6.099], [1.336, 9.883, 19.499], [3.848, 6.358, 21.725], [6.335, 1.112, 23.484], [3.848, 9.858, 21.727], [6.41, 2.814, 19.402], [6.377, 6.358, 21.528], [1.13, 6.354, 21.549], [5.158, 4.54, 19.765], [6.334, 4.61, 23.482], [3.535, 1.104, 23.545], [5.317, 1.038, 19.951], [8.775, 8.106, 23.548], [1.089, 4.605, 23.505], [6.335, 8.115, 23.478], [9.104, 2.851, 21.733], [8.731, 5.542, 12.371], [6.432, 9.884, 19.312], [4.564, 9.983, 15.545], [5.196, 8.076, 19.842], [10.474, 4.652, 19.827], [5.223, 6.24, 17.9], [6.377, 9.865, 21.524], [2.386, 6.355, 23.128], [7.938, 6.473, 17.867], [1.345, 6.334, 19.331], [9.025, 4.694, 18.02], [10.222, 1.103, 22.028], [9.292, 0.944, 18.087], [7.628, 9.856, 23.112], [0.006, 8.115, 19.926], [1.131, 9.856, 21.547], [6.235, 8.97, 14.701], [2.485, 4.584, 19.547], [2.386, 2.854, 23.128], [4.72, 2.555, 17.994], [10.219, 4.603, 22.03], [7.712, 4.59, 19.689], [7.627, 6.356, 23.115], [2.386, 9.855, 23.129], [9.104, 9.854, 21.731], [7.702, 0.824, 13.374], [4.377, 4.19, 15.9], [6.379, 2.854, 21.525], [1.167, 2.978, 19.407], [2.653, 6.193, 17.601], [7.724, 8.192, 19.709], [7.627, 2.852, 23.114], [3.535, 8.105, 23.544], [4.966, 4.608, 22.009], [3.905, 4.614, 17.979], [6.613, 6.312, 19.433], [1.132, 2.85, 21.546], [3.85, 2.857, 21.729], [9.144, 8.086, 18.326], [4.067, 7.888, 17.982], [3.693, 5.882, 13.334], [4.965, 8.109, 22.006], [4.967, 1.108, 22.008], [2.467, 8.234, 19.197], [1.091, 8.107, 23.505], [8.773, 4.602, 23.546], [2.298, 3.036, 17.545], [10.22, 8.106, 22.03], [7.709, 1.143, 19.288], [10.426, 6.435, 17.949], [0.05, 9.789, 17.982], [1.091, 1.107, 23.505], [8.777, 1.102, 23.547], [0.071, 1.102, 19.895], [9.105, 6.355, 21.736], [3.534, 4.607, 23.543], [5.193, 9.57, 17.716], [9.349, 4.556, 16.057], [6.011, 0.971, 15.776], [9.798, 7.539, 13.187], [2.54, 1.061, 19.058], [2.569, 6.426, 15.143], [7.285, 3.358, 17.599], [7.77, 10.476, 15.535], [8.438, 4.852, 14.312], [8.003, 9.704, 17.574], [6.672, 2.6, 12.404], [9.111, 1.311, 16.166], [3.617, 8.258, 16.057], [0.262, 2.842, 15.527], [7.79, 6.832, 14.388], [4.11, 3.918, 13.781], [3.267, 0.754, 16.5], [10.175, 2.85, 18.04], [6.087, 2.945, 16.069]]}, "structure_after_r2SCAN": {"cell_angstrom": [10.5, 10.5, 29.0], "elements": "Si Si Si O O Si O Si O O O O O Si O Si O Si O O O Si O O Si O O O O O Si Si Si O Si Si O Si O O O O Si O Si O O O O O Si Si O O O Si Si O O O Si O O Si O O O O O O O O Hf O O O Hf O O O O O O O O O O O Hf Hf O O O O Hf O Hf Hf Hf Hf Hf O O O O Hf O Hf O Hf Hf O O O O Hf O O Hf O Hf Hf Hf O O Hf Hf O Hf Hf O O O O Hf O O O O O O O O O O O Ca O Ca O Sc Sc O Ca O O Ca O Sc O O Sc", "tags": "100000100111101010100010000011111100110000011010001111111110111101101000122212212212222111111221112121211212122211211122211221112212212111221221111111111111111111", "positions_angstrom": [[4.655, 5.837, 12.041], [4.351, 6.326, 9.035], [2.448, 8.462, 8.186], [2.838, 4.144, 6.346], [7.627, 9.33, 5.489], [5.653, 1.527, 7.936], [5.34, 0.601, 9.202], [7.677, 0.293, 6.183], [6.146, 0.677, 6.616], [9.989, 3.478, 13.323], [7.694, 8.499, 12.421], [3.996, 6.293, 10.61], [3.354, 10.042, 13.74], [7.079, 5.138, 6.289], [9.714, 10.022, 11.903], [1.261, 4.443, 6.596], [1.984, 3.604, 13.808], [0.442, 7.311, 6.537], [2.004, 1.251, 12.071], [1.574, 8.473, 6.803], [0.241, 3.421, 5.795], [9.214, 2.897, 6.111], [6.77, 3.457, 14.213], [8.537, 1.519, 5.452], [8.112, 7.9, 6.119], [5.745, 7.101, 8.877], [7.882, 7.853, 7.74], [10.353, 6.924, 7.988], [9.454, 4.504, 9.855], [0.86, 0.099, 10.015], [10.511, 7.722, 9.399], [9.822, 10.293, 10.326], [6.764, 7.649, 13.53], [10.272, 6.833, 10.735], [7.291, 6.694, 8.729], [4.309, 4.074, 7.025], [3.957, 10.209, 11.228], [8.468, 9.862, 12.926], [3.362, 9.729, 8.534], [4.557, 2.524, 7.337], [8.149, 4.062, 5.727], [8.451, 0.153, 7.601], [8.473, 1.536, 8.469], [9.485, 8.962, 9.502], [3.888, 0.192, 9.701], [7.405, 5.312, 7.88], [1.522, 8.219, 9.484], [3.285, 7.091, 8.101], [7.002, 2.208, 8.539], [9.685, 7.836, 5.684], [3.452, 0.591, 12.548], [9.045, 5.728, 10.815], [7.833, 6.553, 10.184], [5.224, 4.32, 11.993], [0.682, 5.843, 13.654], [3.192, 1.476, 17.546], [1.625, 1.424, 10.508], [8.858, 1.051, 9.964], [0.623, 2.519, 9.967], [4.376, 4.826, 8.459], [0.807, 4.373, 12.942], [5.709, 6.956, 12.539], [1.137, 4.554, 11.275], [0.525, 4.092, 9.787], [0.984, 4.418, 8.216], [2.998, 1.549, 9.669], [4.437, 1.823, 12.904], [9.368, 2.627, 7.709], [9.118, 9.338, 14.32], [7.318, 6.586, 5.554], [1.026, 5.926, 5.958], [5.529, 4.662, 6.099], [1.22, 9.631, 19.267], [3.742, 6.096, 21.491], [6.23, 0.849, 23.25], [3.742, 9.595, 21.493], [6.304, 2.555, 19.178], [6.272, 6.096, 21.294], [1.025, 6.092, 21.315], [5.048, 4.285, 19.547], [6.229, 4.347, 23.248], [3.43, 0.842, 23.311], [5.207, 0.771, 19.713], [8.669, 7.843, 23.314], [0.984, 4.342, 23.271], [6.229, 7.852, 23.244], [8.999, 2.589, 21.499], [8.715, 5.464, 12.304], [6.335, 9.634, 19.089], [4.436, 9.744, 15.384], [5.096, 7.82, 19.619], [10.358, 4.403, 19.593], [5.118, 5.992, 17.682], [6.271, 9.603, 21.29], [2.281, 6.093, 22.894], [7.836, 6.21, 17.657], [1.231, 6.095, 19.109], [8.925, 4.437, 17.825], [10.117, 0.84, 21.794], [9.186, 0.696, 17.885], [7.522, 9.594, 22.878], [-0.108, 7.867, 19.69], [1.026, 9.594, 21.313], [6.128, 8.759, 14.561], [2.366, 4.34, 19.349], [2.281, 2.591, 22.894], [4.616, 2.306, 17.786], [10.114, 4.34, 21.796], [7.603, 4.333, 19.484], [7.522, 6.093, 22.881], [2.281, 9.593, 22.895], [8.998, 9.591, 21.497], [7.545, 0.61, 13.21], [4.275, 3.972, 15.732], [6.274, 2.592, 21.291], [1.063, 2.729, 19.186], [2.552, 5.952, 17.421], [7.624, 7.932, 19.488], [7.522, 2.59, 22.88], [3.429, 7.843, 23.31], [4.86, 4.345, 21.775], [3.8, 4.37, 17.795], [6.51, 6.055, 19.206], [1.026, 2.587, 21.312], [3.745, 2.594, 21.495], [9.03, 7.832, 18.101], [3.964, 7.638, 17.793], [3.574, 5.71, 13.24], [4.859, 7.847, 21.772], [4.862, 0.845, 21.774], [2.358, 7.992, 18.993], [0.985, 7.844, 23.271], [8.668, 4.34, 23.312], [2.205, 2.793, 17.35], [10.115, 7.843, 21.796], [7.606, 0.907, 19.078], [10.328, 6.199, 17.716], [-0.057, 9.537, 17.74], [0.986, 0.844, 23.271], [8.672, 0.839, 23.313], [-0.041, 0.841, 19.667], [8.999, 6.092, 21.502], [3.428, 4.344, 23.309], [5.088, 9.319, 17.507], [9.279, 4.299, 15.878], [5.864, 0.754, 15.602], [9.775, 7.41, 13.189], [2.433, 0.812, 18.86], [2.423, 6.204, 15.047], [7.175, 3.127, 17.39], [7.607, 10.269, 15.392], [8.361, 4.664, 14.167], [7.878, 9.474, 17.392], [6.542, 2.402, 12.245], [8.945, 1.107, 15.989], [3.48, 8.03, 15.888], [0.143, 2.571, 15.325], [7.756, 6.662, 14.342], [3.975, 3.738, 13.668], [3.126, 0.512, 16.308], [10.084, 2.59, 17.821], [5.984, 2.727, 15.858]]}, "run_times": ["melt and quench of 2 cells with the learned potential PET-MAD, 64 runs (162 atoms): 2,606 to 8,072 s each on 4 vCPUs (AMD EPYC, Intel Xeon).", "r²SCAN relaxation, 128 runs (162 atoms): 84 to 991 s each on 16 vCPUs (AMD EPYC, Intel Xeon).", "HSE06 single point, 4 runs (162 atoms): 425 to 813 s each on 16 vCPUs (AMD EPYC, Intel Xeon)."]}